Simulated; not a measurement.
{"formula": "Zr4MnIr3", "space_group": "I4/mmm", "property": "electric field gradients and quadrupole couplings", "method": {"name": "r²SCAN", "program": "dft", "known_error": "These runs use the DFT code's usual PAW data, as the ground state did."}, "notes": ["The gradients are for atoms at rest. Vzz is the tensor's principal value of largest size. A coupling is the size of eQVzz/h, for the isotope's tabulated quadrupole moment Q (Stone, IAEA, INDC(NDS)-0833, 2021). A site's number counts its element's sites in the structure's order.", "Spin–orbit coupling is left out, which can move the gradients at and beside Ir. In our tests it moved some heavy elements' by next to nothing, and Bi's in Bi₂Se₃ by over half.", "The gradients are those of the magnetic state, whose order, uneven filling of the orbitals or slight distortion can give a site a gradient or an asymmetry that the structure's symmetry forbids. Where it makes a site's atoms differ, the largest is given. An NQR line leaves out the hyperfine field of that order, which would split it.", "The remaining notes are on the crystal's structure and ground state.", "r²SCAN can give a metal moments that are too large, or that the real one lacks, and can choose the wrong order."], "caution": "Some of these results are doubtful; see the notes after them.", "structure": {"cell": {"a": 4.694, "c": 13.118}, "sites": [["Zr", "8g", 0, 0.5, 0.1256], ["Mn", "2a", 0, 0, 0], ["Ir", "2b", 0, 0, 0.5], ["Ir", "4e", 0, 0, 0.2339]], "relaxed_in": "r²SCAN", "starting_structure": "a calculated one from the Alexandria database"}, "values": {"sites": {"Zr": {"Vzz_1e21_V_per_m2": -2.2, "asymmetry": 0.4, "isotope": "91Zr", "quadrupole_coupling_size_MHz": 9.38, "highest_NQR_line_MHz": 2.73}, "Mn": {"Vzz_1e21_V_per_m2": 0.25, "asymmetry": 0.0, "isotope": "55Mn", "quadrupole_coupling_size_MHz": 2.03, "highest_NQR_line_MHz": 0.608}, "Ir1": {"Vzz_1e21_V_per_m2": 15.6, "asymmetry": 0.0, "Vzz_axis": "along c", "isotope": "191Ir", "quadrupole_coupling_size_MHz": 308, "highest_NQR_line_MHz": 154}, "Ir2": {"Vzz_1e21_V_per_m2": -10.4, "asymmetry": 0.0, "Vzz_axis": "along c (towards a neighbouring Mn)", "isotope": "191Ir", "quadrupole_coupling_size_MHz": 206, "highest_NQR_line_MHz": 103}}}, "ground_state": {"method": "r²SCAN", "program": "dft", "energy_above_hull_meV_per_atom": 114, "magnetic_order": "ferromagnetic"}, "notes_on_the_results": {"notes": ["By Löwdin's projections in the DFT code, Ir1's d orbitals hold 7.97 electrons, and dxy + dx²−y² − (dxz + dyz)/2 − dz² is −0.02, with z along the axis of Vzz; Ir2's d orbitals hold 8.04 electrons, and dxy + dx²−y² − (dxz + dyz)/2 − dz² is 0.00, with z along the axis of Vzz. These counts move charge from anions to cations, so they compare only between sites with like neighbours, and to about 0.03 electron. A positive imbalance makes Vzz more positive, but uneven p orbitals, which aren't counted, often outweigh it.", "The gradient at Ir1 and Ir2 is less sure than the known error says.", "At Zr and Mn, a coarser mesh of k-points may change the gradient by up to a quarter, or by 0.04 × 10²¹ V/m² where it is small."]}, "run_times": {"this_property": ["r²SCAN single point with electric field gradients (8 atoms, 3,087 k-points, spin-polarised): 48 s on 16 vCPUs (Intel Xeon).", "r²SCAN single point with electric field gradients on a coarser k-mesh as a check (8 atoms, 1,600 k-points, spin-polarised): 3.9 min on 4 vCPUs (Intel Xeon).", "r²SCAN single point (8 atoms, 784 k-points, spin-polarised): 2.5 min on 4 vCPUs (Intel Xeon).", "Together these used 38 vCPU-minutes."]}}